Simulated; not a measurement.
{"film": "amorphous In–Zn oxide (In:Zn = 5:1)", "defect": "two H in an oxygen vacancy", "method": "Plane-wave PAW DFT in VASP 6.6.1, with the potentials In_d, Ga_d_GW, Zn, O and H, at 450 eV, in a periodic amorphous cell of about 72 metal atoms, made self-consistent at the one k-point (¼, ¼, ¼). Each run begins with a rough one in PBEsol, which in a charged cell gives a BRMIX warning, as it starts from neutral atoms. Every run is a single point at a structure that r²SCAN relaxed in our DFT code, in a cell that a learned potential had quenched. A defect's structure is a minimum from a search about one site. It needn't be the lowest there, nor its charge the stable one. The cell has one defect for about 100 O, and a uniform background cancels any charge. Its O are matched to the perfect film's by the least movement, which also names any vacant site, and a distance from the defect is from the nearest of that site and its H. r²SCAN and LAK are meta-GGAs, and HSE06 is a screened hybrid. A shift is a core electron's binding energy, as XPS sees it, less its element's mean in the perfect cell. An initial-state shift has no hole, and is that of the depth of r²SCAN's 1s level, for the metals too. A shift with the hole comes from the cost in total energy of taking an electron from one atom's O 1s, In 3d, Ga 2p or Zn 2p shell and out of the cell, while the valence electrons relax, without spin, and the atoms and the other core electrons are held. That cost less the 1s level's depth is set against its mean over eight O, or two atoms of that metal, drawn at random from the perfect cell, and the difference is added to the initial-state shift. A defect's cell is aligned with the perfect one on the levels of the half of the atoms that lie furthest from the defect. The atoms described are any hydroxyl's O, the nearest metal to any H on metal and, where electrons are trapped, the nearby metal or pair of metals whose spheres gain most s electrons in r²SCAN. Beside an H, those must also match the metals that hold the electrons in our DFT code. If that leaves no O or no metal, the most changed one is added, which is that within 4 Å whose 1s level the defect moves most, up or down. In, Ga and Zn count as bonded to O within 2.65, 2.35 and 2.5 Å, and to H within 2.45, 2.2 and 2.25, and H to O within 1.3.", "film's_making": "The film is modelled by 7 cubic, periodic and stoichiometric cells of 174 atoms, with no surface and no hydrogen of their own. A learned potential cooled each from a melt, at 30 K/ps from 1,900 to 700 K, at no pressure. Most compositions were cooled more slowly, but those like this one then tend to crystallise. 1 more of this film's cells was dropped for beginning to crystallise. r²SCAN relaxed the cells to zero pressure, though a cube keeps a shear stress of about 1 GPa, and aged them: it put a vacancy (neutral, and +2) or a proton at each O, or a hydride beside each metal atom, relaxed, undid that and relaxed again, and kept any form that was over 0.04 eV lower with no O–O or metal–metal bond. A wider search can still find lower ones. A sputtered or ALD film isn't made so, and its structure may differ.", "known_errors": "An initial-state shift can have the wrong sign beside a defect: in our first 450 or so defects, r²SCAN's hole added 0.4 to 1.0 eV at a hydroxyl, and took 0.3 to 1.0 eV from a metal with trapped electrons, 0.2 ± 0.1 from a hydride's metal and 0.1 ± 0.2 from an O beside a vacancy. Beside a charged defect that was alone, with no free carriers, the shifts would be roughly 0.2 eV higher for each positive charge and lower for each negative one, which can be 100% of them, and that isn't added. The few drawn atoms leave the zero of the shifts with a hole unsure by about 0.04 eV, or 8% of a shift of 0.5 eV. In five defects' cells, a cutoff of 600 eV or four k-points moved r²SCAN's shifts by at most 0.01 eV, or 2% of their mean size. Between gases, such shifts were within about 5% of those of PySCF with all electrons, though each metal had only two or three gases. No larger cell was tried, and no second code has repeated a film.", "lab_check": "Against hydroxyls' measured O 1s shifts in eight crystalline hydroxides and oxyhydroxides, r²SCAN's were 14% (0.16 eV) off on average, mostly too small, which passes our bar of 25%. LAK's and HSE06's were 12% off. In amorphous InGaZnO₄, ZnGa₂O₄ and ZnAl₂O₄, seven separations of O 1s from a metal's line, less the same in that metal's own oxide, were 92% (0.23 eV) off in r²SCAN, which misses that bar, though the sources themselves scatter by 0.1 to 0.3 eV. The shifts of metal–metal bonds in GaSe and InSe had the right sign and were 33% too small, but are too few for a test. No shift at a vacancy or a hydride was checked.", "series": "XPS shifts: pairs of H in oxygen vacancies in amorphous In–Zn oxide (In:Zn = 5:1)", "cell": {"name": "cell 7, site 101, from a later search", "atoms_with_no_defect": "In60 Zn12 O102", "side_Å": 13.26, "film's_density_g/cm³": 6.63}, "charge": "0", "hydrogen_is": "two H on metals", "metals_about_the_vacant_site_in_the_perfect_film": "In3", "atoms_within_4_Å_of_the_defect_or_described_below,_by_their_numbers_in_this_cell,_xyz_in_Å": "the vacant site: 0.32 0.14 -0.97; H 173: 0.00 0.00 0.00; H 174: 2.88 -1.71 -1.13; O 156: 1.34 0.06 -2.23; In 32: 1.78 -0.51 -0.18; In 21: 2.78 -3.15 -2.31; In 22: 0.64 2.10 -1.92; In 37: -0.20 -1.27 -2.77; In 50: -0.69 -2.22 1.11; O 86: 3.95 -4.05 -0.63; O 115: 1.36 -2.08 1.06; O 92: -1.46 1.89 -2.04; O 153: 3.42 -1.76 -3.83; O 135: -2.27 1.48 0.98; In 7: -2.76 0.55 -0.79; O 164: -2.57 -1.38 0.45; O 98: 5.79 -1.81 -1.72; In 31: 5.38 -2.80 0.18; O 160: -2.24 -0.70 -2.44; O 91: 0.74 3.02 -0.01; O 100: -0.77 -2.75 -1.16; O 165: 4.32 -1.54 1.65; O 134: 3.00 1.07 0.38; O 82: 0.04 1.99 2.54; O 95: 0.81 -3.03 -3.38; Zn 71: 2.65 0.36 -3.75; O 147: -1.07 -1.30 2.97; O 77: 1.54 -4.86 -1.30; In 41: -1.08 3.11 1.05; In 58: -2.15 0.39 2.70; In 30: 5.41 -1.10 -3.67; O 123: 1.09 2.01 -4.01; In 38: 2.06 2.54 1.80; O 129: 3.77 -4.79 -3.30; O 93: 2.68 3.04 -2.05; O 84: -0.68 -0.52 -4.69; In 54: 2.59 -2.30 2.73; In 48: 4.74 0.54 1.56", "about_this_form": ["The film doesn't go back once this defect is undone, so its changes include a lasting rearrangement."], "atoms": [{"line": "O 1s of atom 123", "is": "the most changed O within 4 Å", "neighbours_(and_how_many_O_each_metal_has)": "In at 2.08 Å (5 O), In at 2.14 Å (5 O), In at 2.20 Å (6 O), Zn at 2.28 Å (5 O)", "from_the_defect_Å": 3.66, "in_the_perfect_film": "Zn at 2.05 Å (4 O), In at 2.15 Å (5 O), In at 2.17 Å (5 O), In at 2.35 Å (6 O)", "moved_from_there_Å": 0.44, "initial-state_shift_in_r²SCAN_eV": -0.22, "of_which_the_change_from_the_perfect_film_eV": -0.43, "shift_with_the_hole_eV": {"r²SCAN": -0.3, "LAK": -0.31, "HSE06": -0.31}}, {"line": "In 3d of atom 32", "is": "the nearest metal to an H on metal", "neighbours": "O at 2.05, 2.07 and 2.18 Å; H at 1.86 and 1.88 Å; nearest metal In at 3.27 Å", "from_the_defect_Å": 1.78, "in_the_perfect_film": "O at 2.04, 2.07, 2.11, 2.15 and 2.29 Å; nearest metal In at 3.30 Å", "moved_from_there_Å": 0.4, "initial-state_shift_in_r²SCAN_eV": 0.26, "of_which_the_change_from_the_perfect_film_eV": 0.33, "shift_with_the_hole_eV": {"r²SCAN": -0.03, "LAK": -0.09, "HSE06": -0.03}}, {"line": "In 3d of atom 21", "is": "the nearest metal to an H on metal", "neighbours": "O at 2.16, 2.16, 2.24, 2.25 and 2.34 Å; H at 1.87 Å; nearest metal Zn at 3.15 Å", "from_the_defect_Å": 1.87, "in_the_perfect_film": "O at 2.11, 2.12, 2.13, 2.17 and 2.17 Å; nearest metal Zn at 3.33 Å", "moved_from_there_Å": 0.33, "initial-state_shift_in_r²SCAN_eV": 0.39, "of_which_the_change_from_the_perfect_film_eV": 0.14, "shift_with_the_hole_eV": {"r²SCAN": 0.19, "LAK": 0.19, "HSE06": 0.18}}], "other_atoms_within_4_Å": {"columns": "the atom (and its neighbours), its distance from the defect in Å, its initial-state shift in r²SCAN, and the change in that from the perfect film, in eV", "rows": ["O 156 (In3Zn) 1.63 0.66 0.22", "In 22 (5 O) 2.21 0.47 0.27", "In 37 (5 O, was 6 O) 2.34 0.48 0.04", "In 50 (5 O) 2.57 -0.19 0.03", "O 86 (In4) 2.63 -0.27 -0.27", "O 115 (In3) 2.70 -0.46 -0.13", "O 92 (In4) 2.71 0.27 0.25", "O 153 (In2Zn2, was In3Zn) 2.76 -0.23 -0.12", "O 135 (In3) 2.89 -0.12 0.01", "In 7 (5 O) 2.92 0.25 0.21", "O 164 (In4) 2.95 0.19 0.03", "O 98 (In4) 2.97 0.11 -0.06", "In 31 (6 O) 3.02 -0.12 -0.07", "O 160 (In4) 3.06 0.22 0.19", "O 91 (In3Zn) 3.07 0.19 0.16", "O 100 (In3Zn) 3.08 0.43 0.11", "O 165 (In3Zn, was In4) 3.13 0.24 -0.05", "O 134 (In4) 3.14 0.36 0.23", "O 82 (In3) 3.23 -0.14 0.18", "O 95 (In3Zn) 3.33 0.46 -0.08", "Zn 71 (5 O, was 4 O) 3.35 -0.02 -0.05", "O 147 (In3) 3.42 -0.47 -0.03", "O 77 (In3Zn) 3.43 0.00 0.20", "In 41 (5 O) 3.45 -0.11 0.11", "In 58 (4 O) 3.47 -0.02 0.02", "In 30 (5 O, was 6 O) 3.64 -0.06 0.08", "In 38 (6 O) 3.73 -0.17 0.10", "O 129 (In4) 3.88 0.47 0.07", "O 93 (In3Zn) 3.90 0.21 0.09", "O 84 (In4) 3.91 0.20 0.01", "In 54 (6 O) 3.92 -0.72 -0.33", "In 48 (5 O) 3.96 0.18 -0.09"]}, "initial-state_shifts_in_r²SCAN_of_the_cell's_101_O": {"mean_change_from_the_perfect_film_of_the_21_within_4_Å_eV": 0.03, "greatest_eV": {"here": 0.72, "at_the_same_sites_in_the_perfect_film": 0.73}, "number_over_+0.8_eV": {"here": 0, "at_the_same_sites_in_the_perfect_film": 0}}, "mean_seconds_for_one_hole_on_16_vCPUs,_with_the_last_two_starting_from_r²SCAN's_orbitals": {"the start in PBEsol": 254, "r²SCAN": 387, "LAK": 550, "HSE06": 2589}, "run_times": ["r²SCAN ground state, with core levels and field gradients, in VASP, 2 runs (174 to 175 atoms): 468 to 517 s each on 16 vCPUs (AMD EPYC, Intel Xeon).", "single points with a core hole in r²SCAN, then LAK, then HSE06, in VASP, 3 runs (175 atoms): 3,252 to 4,262 s each on 16 vCPUs (AMD EPYC).", "LAK ground state, with core levels and field gradients, in VASP (175 atoms): 1,262 s on 16 vCPUs (Intel Xeon).", "HSE06 ground state, with core levels and field gradients, in VASP (175 atoms): 2,799 s on 16 vCPUs (Intel Xeon)."]}